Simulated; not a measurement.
{"formula": "CsRb2CdF5", "space_group": "Immm", "property": "band gap", "method": {"name": "HSE06, without phonons or spin–orbit coupling, but for the values that name the coupling", "program": "dft"}, "notes": ["Coordinates of k are in the reciprocal axes of the conventional cell."], "values": {"band_gap_eV": 6.3, "gap_type": "indirect", "valence_top_at": "zone-boundary point k = (0.5, 0.5, 0.5)", "conduction_bottom_at": "Γ", "least_direct_gap_eV": 6.51, "least_direct_gap_at": "Γ", "band_gap_with_spin_orbit_eV": 6.29}, "structure": {"cell": {"a": 4.397, "b": 6.518, "c": 13.11}, "sites": [["Cs", "2a", 0, 0, 0], ["Rb", "4j", 0.5, 0, 0.2866], ["Cd", "2c", 0.5, 0.5, 0], ["F", "2d", 0.5, 0, 0.5], ["F", "8l", 0, 0.2343, 0.3752]], "relaxed_in": "r²SCAN", "starting_structure": "a calculated one from the Alexandria database"}, "ground_state": {"method": "r²SCAN", "program": "dft", "energy_above_hull_meV_per_atom": 3, "band_gap_eV": 5.05, "magnetic_order": "none"}, "notes_on_the_results": {"notes": ["The gap with spin–orbit coupling is HSE06's, less the 0.01 eV that the coupling takes from the gap in r²SCAN on this structure."], "on_the_method": {"known_error": "In our tests on 19 halides to which it gave over 6 eV, HSE06 was 2 eV narrower than the measured gap on average."}}, "run_times": {"this_property": ["HSE06 single point with band energies (9 atoms, 36 k-points, bands at 4 k-points): 18 s on 16 vCPUs (Intel Xeon).", "r²SCAN+SOC single point with band energies (9 atoms, 48 k-points, with a search for the band edges over many further k-points): 14 s on 16 vCPUs (Intel Xeon).", "Together these used 8.5 vCPU-minutes.", "Of these, the runs added for a study of the band edges with spin–orbit coupling (methods run: r²SCAN+SOC) used 3.7 vCPU-minutes.", "A calculation may also rest on runs that weren't added for it."]}}